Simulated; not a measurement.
{"formula": "Zn2Sn2As3P", "space_group": "C2", "property": "refractive index and optical absorption", "method": {"name": "r²SCAN+rVV10 by independent particles, moved to HSE06's gap, without excitons, local fields, phonons or spin–orbit coupling", "program": "dft", "known_error": "In our tests on 54 crystals with direct gaps over 1.2 eV, it missed the refractive index measured below the gap by 3% on average, while Abbe numbers were about a quarter too high, and absorption near the edge was often only half the measured."}, "caution": "Some of these results are doubtful; see the notes after them.", "values": {"refractive_index_at_long_wavelengths": 3.42, "electronic_permittivity": 11.7, "refractive_index_at_589_nm": 4.14, "refractive_index_at_589_nm_by_polarisation": {"at 50° from c": 4.07, "along b": 4.14, "at 24° from a": 4.2}, "birefringence_at_long_wavelengths": 0.06, "birefringence_at_589_nm": 0.128, "abbe_number": null, "onset_of_direct_absorption_at_1_per_μm_eV": 1.05, "onset_above_band_gap_eV": 0.08, "onset_of_direct_absorption_at_10_per_μm_eV": 2.15, "direct_absorption_at_589_nm_per_μm": 9.0, "efficiency_of_an_ideal_solar_cell_0.5_μm_thick_by_direct_absorption_percent": 28.2}, "structure": {"cell": {"a": 12.963, "b": 5.793, "c": 5.776, "beta": 116.41}, "sites": [["Zn", "4c", 0.1207, 0, 0.8608], ["Sn", "4c", 0.1243, 0.4877, 0.3778], ["As", "2a", 0, 0.7659, 0], ["As", "4c", 0.25, 0.7416, 0.7769], ["P", "2b", 0, 0.2249, 0.5]], "relaxed_in": "r²SCAN+rVV10", "starting_structure": "a calculated one from the Open Quantum Materials Database"}, "ground_state": {"method": "r²SCAN+rVV10", "program": "dft", "energy_above_hull_meV_per_atom": 2, "magnetic_order": "none"}, "notes_on_the_results": {"notes": ["Every transition is moved up by 0.40 eV, which makes the least direct gap 0.97 eV, as in HSE06. That is also its band gap.", "The transition across r²SCAN+rVV10's least direct gap, at Γ, is allowed: its Kane energy 2|p|²/m is 9.4 eV, as a mean over polarisations. That is summed over the 2 transitions within about 0.03 eV of the lowest. Another strong transition lies only 0.07 eV higher, and isn't counted.", "Some polarisation reaches 1 per μm at 1.01 eV, and at 1.10 eV all of them do, a spread of 0.09 eV.", "Up to 8 eV, the mean ε₂, smoothed, has peaks of 13 at 2.6 eV and 19 at 4.8 eV.", "Light of 589 nm lies above the direct gap, so the index there is the real part of a complex one, which we haven't tested and which can change fast with the wavelength. The mean index rises by 0.3544 from 656 to 486 nm, for an Abbe number of 8.9, which doesn't count, since the crystal absorbs at or near those wavelengths.", "Sunlight (AM1.5G) offers 50.0 mA/cm² above the band gap of 0.97 eV, of which a film 500 nm thick on a mirror, with no reflection at its front, absorbs 45.3. With only the radiative loss of a perfect absorber with that gap, a film's efficiency would be 28.2%.", "Spin–orbit coupling, which is left out, narrows the least direct gap by 0.09 eV, and may move the onsets by as much.", "The onsets share the error of HSE06's gap. In our tests on 27 semiconductors to which it gave under 1 eV, HSE06 missed the measured gap by 0.2 eV on average.", "The remaining notes are on the crystal's structure and ground state.", "At its size, the gap in r²SCAN+rVV10 is typically 20 to 40% too narrow, by our tests, and can be under half the real one."]}, "run_times": {"this_property": ["HSE06 single point with band energies (8 atoms, 75 k-points, bands at 3 k-points): 81 s on 16 vCPUs (AMD EPYC).", "r²SCAN+rVV10 single point with independent-particle optics, 2 runs (8 atoms, 200 k-points): 46 s (1 k-point for the optics, 13 empty bands) and 12 min (37 empty bands) on 4 vCPUs (AMD EPYC).", "Together these used 72 vCPU-minutes."]}}